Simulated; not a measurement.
{"formula": "GeP4", "space_group": "P2_1/c", "property": "Bader charges", "method": {"name": "r²SCAN, with Bader's analysis of the density", "program": "our DFT code", "known_error": "In our tests on over 100 crystals, our DFT code's and VASP's mean charges of an element differed by 0.01 e in the median, and by about 0.3 e at most, in perchlorates, where our DFT code's match a calculation with all the electrons."}, "notes": ["Sites are numbered by element in the order of the structure's list, and are given only where an element's atoms differ by 0.05 e or more.", "A Bader charge is not an oxidation state: in a salt it's usually smaller, and in an alloy it also counts how the atoms share the space.", "Our own script averages the atoms' charges, and gives any maximum of the density on a bond between two like atoms of a non-metal or metalloid to those atoms.", "Electrons between the atoms, as in an electride, count as an atom's unless the density has a maximum there."], "values": {"mean_charges_e": {"Ge": 0.63, "P": -0.16}, "charges_of_unlike_sites_e": {"P1": -0.24, "P2": -0.07}, "mean_basin_volumes_Å3": {"Ge": 17.9, "P": 20.2}}, "structure": {"cell": {"a": 5.296, "b": 4.782, "c": 7.869, "beta": 97.57}, "sites": [["Ge", "2a", 0, 0, 0], ["P", "4e", 0.2528, 0.2066, 0.7544], ["P", "4e", 0.4, 0.6183, 0.0976]], "relaxed_in": "r²SCAN", "starting_structure": "a calculated one from the Alexandria database"}, "ground_state": {"method": "r²SCAN", "program": "our DFT code", "energy_above_hull_meV_per_atom": 145, "magnetic_order": "none"}, "run_times": {"this_property": ["Our DFT code, r²SCAN single point with Bader charges (10 atoms, 480 k-points): 9 s on 16 vCPUs (AMD EPYC)."]}}